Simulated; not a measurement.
{"formula": "Hf3PdN", "space_group": "Cmcm", "property": "Bader charges", "method": {"name": "r²SCAN, with Bader's analysis of the density", "program": "our DFT code", "known_error": "In our tests on over 100 crystals, our DFT code's and VASP's mean charges of an element differed by 0.01 e in the median, and by about 0.3 e at most, in perchlorates, where our DFT code's match a calculation with all the electrons."}, "notes": ["Sites are numbered by element in the order of the structure's list, and are given only where an element's atoms differ by 0.05 e or more.", "A Bader charge is not an oxidation state: in a salt it's usually smaller, and in an alloy it also counts how the atoms share the space.", "Our own script averages the atoms' charges, and gives any maximum of the density on a bond between two like atoms of a non-metal or metalloid to those atoms.", "Electrons between the atoms, as in an electride, count as an atom's unless the density has a maximum there.", "The values leave out spin–orbit coupling."], "values": {"mean_charges_e": {"Hf": 1.41, "Pd": -2.2, "N": -2.02}, "charges_of_unlike_sites_e": {"Hf1": 1.24, "Hf2": 1.49}, "mean_basin_volumes_Å3": {"Hf": 15.0, "Pd": 25.0, "N": 12.2}}, "structure": {"cell": {"a": 3.289, "b": 11.321, "c": 8.827}, "sites": [["Hf", "4c", 0, 0.053, 0.25], ["Hf", "8f", 0, 0.3713, 0.0551], ["Pd", "4c", 0, 0.7501, 0.25], ["N", "4a", 0, 0, 0]], "relaxed_in": "r²SCAN", "starting_structure": "a calculated one, made by putting other elements into a structure from the Materials Project or the Crystallography Open Database and relaxing it with the learned potential PET-OMat"}, "ground_state": {"method": "r²SCAN", "program": "our DFT code", "energy_above_hull_meV_per_atom": 0, "magnetic_order": "none"}, "run_times": {"this_property": ["Our DFT code, r²SCAN single point with Bader charges (10 atoms, 600 k-points): 44 s on 4 vCPUs (AMD EPYC)."]}}